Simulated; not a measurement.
{"formula": "Mn2CrSe3S", "space_group": "Cm", "property": "shifts of the vibrations at Γ with pressure", "method": {"name": "harmonic modes at Γ, from force constants by displacements in r²SCAN, in cells with 2% less and more volume, with the shape and atoms relaxed, in the same magnetic order", "program": "The DFT code, with our own scripts for the modes and their slopes", "known_error": "In our only test on a metal, Sb, the slope was nearly twice the measured one, while in 14 insulators without moments, half of 62 measured slopes, all under 10 cm⁻¹ per GPa, were met within 0.4."}, "notes": ["A Grüneisen parameter is −d ln ν/d ln V, and a slope is that times the frequency over the bulk modulus, both at zero pressure and 0 K.", "In our tests, two codes' Grüneisen parameters differed by up to 0.15 for lines above 170 cm⁻¹, and mostly by up to 0.4 for those from 90 to 150, and none under 90 was compared. For a line near 90 cm⁻¹ that pressure softens fast, they were −5.9 and −4.4.", "In our tests on 20 non-magnetic metals in r²SCAN, 1.5 times the k-points along each axis changed the highest line's Grüneisen parameter by 3% or less in 18, and by 10 and 14% in the other two.", "The magnetic order lowers the symmetry, and so splits some lines. Their means are given.", "The cell's angles change too, so the axes' changes needn't add up to the volume's.", "The k-points can move a metal's low modes far: in our tests a denser mesh raised one by half in one metal, and made a large imaginary one real in another.", "The remaining notes are on the crystal's structure and ground state.", "Without a U, r²SCAN can turn an insulating sulfide or selenide with moments into a metal, as r²SCAN did GaV₄S₈ in our tests, though most such metals had no gap in HSE06 either.", "r²SCAN can give a metal moments that are too large, or that the real one lacks, and can choose the wrong order."], "caution": "Some of these results are doubtful; see the notes after them.", "values": {"highest_mode_slope_cm-1_per_GPa": 3.0, "highest_mode_gruneisen_parameter": 0.56, "least_gruneisen_parameter_of_modes_from_50_cm-1": 0.3, "modes": [{"frequency_cm-1": 101, "symmetry": "A′", "allowed_in": "Raman and infrared", "gruneisen_parameter": 0.8, "slope_cm-1_per_GPa": 1.4, "kinetic_energy_and_motion": "Se 81%"}, {"frequency_cm-1": 104, "symmetry": "A″", "allowed_in": "Raman and infrared", "gruneisen_parameter": 1.8, "slope_cm-1_per_GPa": 3.2, "kinetic_energy_and_motion": "Mn 50%, Se 36%"}, {"frequency_cm-1": 111, "symmetry": "A″", "allowed_in": "Raman and infrared", "gruneisen_parameter": 0.3, "slope_cm-1_per_GPa": 0.7, "kinetic_energy_and_motion": "Mn 44%, Se 32%, S 16%"}, {"frequency_cm-1": 116, "symmetry": "A′", "allowed_in": "Raman and infrared", "gruneisen_parameter": 1.2, "slope_cm-1_per_GPa": 2.5, "kinetic_energy_and_motion": "Se 62%, Mn 29%"}, {"frequency_cm-1": 144, "symmetry": "A″", "allowed_in": "Raman and infrared", "gruneisen_parameter": 1.6, "slope_cm-1_per_GPa": 4.0, "kinetic_energy_and_motion": "Se 86%"}, {"frequency_cm-1": 145, "symmetry": "A′", "allowed_in": "Raman and infrared", "gruneisen_parameter": 1.3, "slope_cm-1_per_GPa": 3.4, "kinetic_energy_and_motion": "Mn 59%, Se 28%"}, {"frequency_cm-1": 151, "symmetry": "A′", "allowed_in": "Raman and infrared", "gruneisen_parameter": 1.5, "slope_cm-1_per_GPa": 4.1, "kinetic_energy_and_motion": "Se 48%, Mn 47%"}, {"frequency_cm-1": 159, "symmetry": "A″", "allowed_in": "Raman and infrared", "gruneisen_parameter": 2.5, "slope_cm-1_per_GPa": 6.8, "kinetic_energy_and_motion": "Se 62%, Mn 37%"}, {"frequency_cm-1": 159, "symmetry": "A′", "allowed_in": "Raman and infrared", "gruneisen_parameter": 0.7, "slope_cm-1_per_GPa": 1.9, "kinetic_energy_and_motion": "Se 45%, Mn 27%, Cr 17%"}, {"frequency_cm-1": 170, "symmetry": "A′", "allowed_in": "Raman and infrared", "gruneisen_parameter": 1.62, "slope_cm-1_per_GPa": 4.8, "kinetic_energy_and_motion": "Se 78%, Mn 20%"}, {"frequency_cm-1": 192, "symmetry": "A′", "allowed_in": "Raman and infrared", "gruneisen_parameter": 0.99, "slope_cm-1_per_GPa": 3.3, "kinetic_energy_and_motion": "Mn 46%, Se 29%, S 18%"}, {"frequency_cm-1": 209, "symmetry": "A′", "allowed_in": "Raman and infrared", "gruneisen_parameter": 1.01, "slope_cm-1_per_GPa": 3.7, "kinetic_energy_and_motion": "Se 46%, Mn 34%"}, {"frequency_cm-1": 210, "symmetry": "A′", "allowed_in": "Raman and infrared", "gruneisen_parameter": 1.21, "slope_cm-1_per_GPa": 4.5, "kinetic_energy_and_motion": "Se 49%, Mn 48%"}, {"frequency_cm-1": 239, "symmetry": "A″", "allowed_in": "Raman and infrared", "gruneisen_parameter": 1.01, "slope_cm-1_per_GPa": 4.2, "kinetic_energy_and_motion": "Cr 61%, Se 26%"}, {"frequency_cm-1": 265, "symmetry": "A″", "allowed_in": "Raman and infrared", "gruneisen_parameter": 1.07, "slope_cm-1_per_GPa": 5.0, "kinetic_energy_and_motion": "S 58%, Mn 28%; stretches Mn–S"}, {"frequency_cm-1": 268, "symmetry": "A′", "allowed_in": "Raman and infrared", "gruneisen_parameter": 0.79, "slope_cm-1_per_GPa": 3.7, "kinetic_energy_and_motion": "Cr 67%, Se 20%"}, {"frequency_cm-1": 292, "symmetry": "A′", "allowed_in": "Raman and infrared", "gruneisen_parameter": 1.1, "slope_cm-1_per_GPa": 5.6, "kinetic_energy_and_motion": "S 78%; stretches Mn–S"}, {"frequency_cm-1": 304, "symmetry": "A′", "allowed_in": "Raman and infrared", "gruneisen_parameter": 0.56, "slope_cm-1_per_GPa": 3.0, "kinetic_energy_and_motion": "S 48%, Cr 41%; stretches Cr–S"}], "bulk_modulus_GPa": 57, "percent_change_of_axes_for_1_percent_of_volume": {"a": 0.36, "b": 0.3, "c": 0.26}}, "structure": {"cell": {"a": 13.532, "b": 3.656, "c": 6.338, "beta": 117.81}, "sites": [["Mn", "2a", 0, 0, 0], ["Mn", "2a", 0.2638, 0, 0.2138], ["Cr", "2a", 0.5205, 0, 0.4701], ["Se", "2a", 0.1412, 0, 0.445], ["Se", "2a", 0.6255, 0, 0.9292], ["Se", "2a", 0.8985, 0, 0.5287], ["S", "2a", 0.3958, 0, 0.0519]], "relaxed_in": "r²SCAN", "starting_structure": "a calculated one, made by putting other elements into a structure from the Materials Project or the Crystallography Open Database and relaxing it with the learned potential PET-OMat"}, "ground_state": {"method": "r²SCAN", "program": "dft", "energy_above_hull_meV_per_atom": 41, "magnetic_order": "antiferromagnetic"}, "notes_on_the_results": {"notes": ["If it's really a metal, free electrons largely hide the infrared lines.", "A separate calculation of its harmonic spectrum, by frozen waves, found no imaginary mode at its own wavevectors.", "The remaining notes are on the crystal's structure and ground state.", "In its magnetic order, a distortion strains the crystal by up to 1.4% and shifts atoms by up to 0.05 Å, which is averaged out in the structure that is given."]}, "run_times": {"this_property": ["r²SCAN relaxation in a fixed cell, 11 runs (14 atoms, 7×7×7 k-mesh, spin-polarised): from 95 s (3 steps) to 2.8 min (4 steps) on 16 vCPUs (AMD EPYC), summing to 24 min.", "r²SCAN finite-difference Γ-point phonons with their ground state, 3 runs (14 atoms, 7×7×7 k-mesh, spin-polarised): 2.7 to 3.8 h each on 16 vCPUs (Intel Xeon), summing to 10 h.", "Together these used 167 vCPU-hours."]}}